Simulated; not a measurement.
{"formula": "Zr6Mn2Au", "space_group": "Immm", "property": "orbital make-up of the electronic states", "method": {"name": "r²SCAN, with Löwdin's projections of the states", "program": "our DFT code", "known_error": "In our tests on 61 crystals, our DFT code and VASP agreed within 0.05 eV on a centre and 1 point on a share nine times in ten, but another choice of orbitals often changes a share by 10 to 60% of itself, and typically moves a centre by 0.1 eV, or by 0.3 for an early metal's d and 0.7 for a metal's p."}, "notes": ["Our DFT code projects the states on free atoms' orbitals, made orthogonal by Löwdin's method, and our own script averages over energy, so counts and shares are approximate.", "A shell's centre is the mean energy of the middle 80% of its filled states, over all its element's atoms, and its marks are the means around their 10% and 90% points. Its count includes its share of the bonds, so a formally empty shell has one too.", "Energies are from the Fermi level, and states are counted down to −12 eV, or −17 for Zr 4d. A shell may have gaps between its marks, so its centre is a mean and needn't be a level. Weight in a distant band can pull a mark far out, and the centre too.", "Densities of states are of both spins, and are converged to about 5%, except beside narrow peaks and in dips. Those at the Fermi level are averaged over about 0.1 eV, so beside a steep edge they take in its tail.", "The rest of the states lies in shells that aren't named, such as most elements' outer s, or in no orbital, as between the atoms. Most metals' empty p shells aren't projected on, so their neighbours' counts and shares take in part of that weight.", "These states are calculated without spin–orbit coupling, which would split Au 5d.", "The remaining notes are on the crystal's structure and ground state.", "r²SCAN can give a metal moments that are too large, or that the real one lacks, and can choose the wrong order."], "structure": {"cell": {"a": 8.712, "b": 8.679, "c": 9.789}, "sites": [["Zr", "8l", 0, 0.3014, 0.2387], ["Zr", "8m", 0.2056, 0, 0.1724], ["Zr", "8n", 0.295, 0.3115, 0], ["Mn", "4g", 0, 0.1508, 0], ["Mn", "4i", 0, 0, 0.3696], ["Au", "2b", 0, 0.5, 0.5], ["Au", "2d", 0.5, 0, 0.5]], "relaxed_in": "r²SCAN", "starting_structure": "a calculated one from the Alexandria database"}, "values": {"filled_shells": {"Zr 4d": {"electrons_per_atom": 3.1, "centre_eV": -1.6, "lower_mark_eV": -3.9, "upper_mark_eV": -0.3}, "Mn 3d": {"electrons_per_atom": 5.7, "centre_eV": -2.5, "lower_mark_eV": -3.5, "upper_mark_eV": -0.9}, "Au 5d": {"electrons_per_atom": 9.5, "centre_eV": -5.21, "lower_mark_eV": -5.5, "upper_mark_eV": -4.3}}, "states_at_the_fermi_level_per_eV_per_atom": 0.9, "mean_states_per_eV_per_atom_in_ranges_from_the_fermi_level": {"−1.5 to 0 eV": 1.05, "−0.3 to 0 eV": 0.98, "0 to 0.3 eV": 0.98, "0 to 1.5 eV": 1.21}, "shares_at_the_fermi_level_percent": {"Zr 4d": 71, "Mn 3d": 10, "Au 5d": 1, "the rest": 17}, "states_at_the_fermi_level_per_eV_per_atom_of_its_element": {"Zr 4d": 0.96, "Mn 3d": 0.41, "Au 5d": 0.12}}, "ground_state": {"method": "r²SCAN", "program": "our DFT code", "energy_above_hull_meV_per_atom": 118, "magnetic_order": "ferromagnetic"}, "notes_on_the_results": {"notes": ["Within 1.5 eV of the Fermi level the density of states, per eV and atom and averaged over about 0.1 eV, is highest (1.44) at +1.05 eV. Within 1.5 eV of the Fermi level it is lowest (0.90) at the Fermi level."]}, "run_times": {"this_property": ["Our DFT code, r²SCAN single point with density of states (18 atoms, 6×6×6 k-mesh, 11×11×11 k-mesh for the density of states, spin-polarised): 5.1 min on 16 vCPUs (Intel Xeon)."]}}